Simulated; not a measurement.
{"formula": "Y2Ag5Zn5", "space_group": "Pmmm", "property": "electric field gradients and quadrupole couplings", "method": {"name": "r²SCAN", "program": "dft", "known_error": "In our tests on 74 crystals, 83 quadrupole couplings of various elements lay typically 10% from the measured ones, and within 25% four times in five, though small ones can be far off."}, "notes": ["The gradients are for atoms at rest. Vzz is the tensor's principal value of largest size. A coupling is the size of eQVzz/h, for the isotope's tabulated quadrupole moment Q (Stone, IAEA, INDC(NDS)-0833, 2021). A site's number counts its element's sites in the structure's order."], "caution": "Some of these results are doubtful; see the notes after them.", "values": {"sites": {"Y1": {"Vzz_1e21_V_per_m2": 5.38, "asymmetry": 0.05}, "Y2": {"Vzz_1e21_V_per_m2": 4.87, "asymmetry": 0.03}, "Ag1": {"Vzz_1e21_V_per_m2": 7.25, "asymmetry": 0.44}, "Ag2": {"Vzz_1e21_V_per_m2": -5.41, "asymmetry": 0.3}, "Ag3": {"Vzz_1e21_V_per_m2": -5.22, "asymmetry": 0.03}, "Zn1": {"Vzz_1e21_V_per_m2": -3.1, "asymmetry": 0.88, "Vzz_axis": "along a", "isotope": "67Zn", "quadrupole_coupling_size_MHz": 9.15, "highest_NQR_line_MHz": 2.47}, "Zn2": {"Vzz_1e21_V_per_m2": 2.83, "asymmetry": 0.96, "Vzz_axis": "at 58° to its shortest bond (to Zn)", "isotope": "67Zn", "quadrupole_coupling_size_MHz": 8.33, "highest_NQR_line_MHz": 2.22}}}, "structure": {"cell": {"a": 4.479, "b": 5.247, "c": 9.335}, "sites": [["Y", "1a", 0, 0, 0], ["Y", "1g", 0, 0.5, 0.5], ["Ag", "1d", 0.5, 0, 0.5], ["Ag", "2q", 0, 0, 0.3235], ["Ag", "2r", 0, 0.5, 0.166], ["Zn", "1f", 0.5, 0.5, 0], ["Zn", "4v", 0.5, 0.2502, 0.2456]], "relaxed_in": "r²SCAN", "starting_structure": "a calculated one from the Alexandria database"}, "ground_state": {"method": "r²SCAN", "program": "dft", "energy_above_hull_meV_per_atom": 27, "magnetic_order": "none"}, "notes_on_the_results": {"notes": ["At Y1, Y2, Ag1, Ag2 and Ag3, a coarser mesh of k-points may change the gradient by up to a quarter, or by 0.04 × 10²¹ V/m² where it is small.", "Where the asymmetry is near 1, Vzz's sign and axis say little."]}, "run_times": {"this_property": ["r²SCAN single point with electric field gradients (12 atoms, 880 k-points): 22 s on 16 vCPUs (AMD EPYC).", "r²SCAN single point with electric field gradients (12 atoms, 392 k-points): 29 s on 4 vCPUs (AMD EPYC).", "Together these used 7.8 vCPU-minutes."]}}